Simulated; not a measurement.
{"property": "capture of carriers at a defect's level", "host": "α-quartz SiO₂", "formula": "SiO2", "space_group": "P3_221", "defect": "S on a site of O next to S on a site of O", "symbol": "S_O–S_O", "level": "(+2/+1)", "series": ["Capture at the levels of S_O–S_O in α-quartz SiO₂", "Capture at the (+2/+1) level of S_O in α-quartz SiO₂, alone and with a neighbouring defect"], "method": "Every value is calculated by DFT, and not measured, in our plane-wave PAW DFT code. Each is under its method's name: the screened hybrid HSE06; DD-r²SCAN, which is r²SCAN with a share of 1/ε∞ = 0.417 of unscreened exact exchange; the middle-range hybrid HISS; or plain r²SCAN, whose gap is too narrow. The cell has 144 sites, on r²SCAN's lattice, with one mean-value k-point and smooth cutoffs centred on 510 eV (HSE06 and HISS) and 540 eV (DD-r²SCAN and r²SCAN). Each charge's start came from a search of many sites, shapes and spins in r²SCAN and HSE06, on an earlier build. HSE06 relaxed those starts. To find two states that a downhill path joins, one charge's structure is then given the other charge and relaxed. Each method relaxed both states at those spins, and followed each along the line through the minima, with closed shells kept unpolarised. Lower electronic states were searched for at both minima's structures, and not at the other points. The points take a looser SCF tolerance than the default, which moved a test's energy by under 0.2 meV. Where the carrier leaves its orbital on the defect, the difference of the two curves is extended as a straight line. Levels have Kumagai and Oba's correction (Phys. Rev. B 89, 195205), and count from that method's own band edges. The ions beyond the cell are added, as a second vibration that a point charge displaces, to the relaxation energies, Huang–Rhys factors, light, barriers and cross-sections. Cross-sections follow Alkauskas, Yan and Van de Walle (Phys. Rev. B 90, 075202), on each method's anharmonic curves. All take HSE06's electron–phonon coupling with the bands within 26 meV of the edge, uncorrected for the cell's charge, and a point charge's Sommerfeld factor at HSE06's harmonic mean mass. That analysis is by our own code. There is no spin–orbit coupling, dispersion term, vibrational entropy or narrowing of the gap by vibrations.", "lab_check": {"result": "This kind missed most of the marks that were set before it was compared with measurements. Only its levels passed. The figures are HSE06's, mostly for Si, Ge and GaN, and no gate oxide or silicon nitride was checked.", "levels": "Passed in HSE06 and DD-r²SCAN, and missed in the other two. 55 of 57 were found, and missed by 0.13 eV on average (10% of the gap), and by up to 0.67. DD-r²SCAN's missed by 0.13, HISS's by 0.18 and r²SCAN's by 0.28. Differences within a host missed by 0.14 eV, which is 90% of their mean size, though those over 0.2 eV had the right sign in 93% of pairs. The only three in oxides (Ga₂O₃ and ZnO) were all about 0.4 eV too shallow (34 to 71% of their depth). HSE06's gaps of GaN and AlN are 8% too narrow, and the other hybrids' 5 to 16% too wide. Oxides' gaps may be further off.", "relaxation_energies": "Missed. 20 were too large by 0.17 eV on average (53% of the measured mean), as an offset and not a factor, and the other hybrids' were larger still. In GaN about 0.07 eV of that comes from how the measured ones are defined. Changes within a host were good to 28%, and those over 0.1 eV had the right sign in 96% of pairs. Ten phonon energies were 37% too low, largely as they leave out the ions beyond the cell.", "light": "Missed. All 16 energies were too low, by 0.45 eV on average (17%; DD-r²SCAN's missed by 12% and HISS's by 11%) and by up to 1.3 in ZnO, though changes over 0.2 eV within a host all had the right sign. Ten widths in GaN were within 11% on average, but their order was unreliable.", "cross_sections": "Missed badly. 30 of 44 got a value. The 16 that release under three times their relaxation energy were off by a median factor of 10, and by up to 10⁵. The other 14 were off by a median factor of about 6,000, and by up to 10¹⁰ or more, nearly all too low, as were all 7 at attractive centres.", "barriers": "Missed. The cross-sections' own had a value for only 11, which missed by 0.02 eV on average, or as much as their size. Of the 16 classical barriers on the curves, 8 were under 0.1 eV, and the rest were 0.12 to 2.3 eV. So a high barrier or a small cross-section here doesn't show that the real capture is slow."}, "known_error": "A random sample, of 69 levels of 25 defects, was repeated in HSE06 in a cell about twice as large, at one k-point. In gaps over 2 eV the levels moved by 0.3% of the gap on average, the relaxation energies by 1.5% of their mean and the barriers by 5% of theirs. In narrower gaps those were 1.3%, 7% and 27%, the last mostly in a few cases. Cross-sections typically moved under twofold, but at worst by over 10⁵ (in Ge). By the later, fuller set of those repeats, about one in nine distances between the minima, and one in seven Huang–Rhys factors, moved by 10% or more. Searching 26 crossings in all coordinates changed their barriers by about 20% of their mean, and lowered 5 by over 0.1 eV. In a small cell, VASP's HSE06 repeated 172 sums of the two relaxation energies to 0.3% of their mean in the wider gaps, and to 0.5% in the narrower. In one more it ended in another electronic state, and was 55% higher. A barrier that rests on an extended curve is rough. Searching 61 defects again, with three times the random moves, found a lower state at 7 of their 183 stable charges (4%).", "definitions": "Q is the mass-weighted distance along the straight line from the higher charge's minimum (x = 0) to the lower's (x = 1). A charge's relaxation energy is its energy at the other's structure above its own minimum. Its phonon energy is from the cell's curvature along Q about that minimum, and its Huang–Rhys factor counts the phonons in its relaxation. A barrier on the curves is the least classical energy at which the two states meet, with the carrier at its band's edge. Tunnelling or a crossing off the line can make a real activation energy far lower, and a repulsive centre's field adds to it. Marcus's is (released − λ)²/4λ, for the mean relaxation energy λ, where the two are within twofold. A capture is inverted if it releases more than the final charge's relaxation energy. Light's energies are vertical ones, between the level and that band's edge. They're given where they lie in the gap and both charges keep the carrier on the defect, and don't show that it glows. A width is at half height, for a Gaussian. It takes one vibration along the line for all those in the cell, and so is narrower than they would give wherever soft and stiff ones both take part. A cross-section is for direct capture by many phonons alone, into one final structure, and is the coefficient over √(3kT/m), with the density-of-states mass. It leaves out capture through excited or hydrogen-like states, other vibrations, Auger capture and light, so a real one can be far larger. The carrier is taken to be in its band, though many oxides trap holes by themselves. A host's atom between the sites, with an empty site beside it, has sometimes just swung aside by about 1 Å, with its bonds whole. A small v is a vacancy.", "notes_with_values_in_HSE06_unless_they_name_another_method": ["Some of these results are doubtful; see the notes after them."], "band_gap_eV": {"HSE06": 7.82, "DD-r²SCAN": 10.58, "HISS": 8.97, "r²SCAN": 6.61}, "level_above_valence_band_eV": {"HSE06": 1.6, "DD-r²SCAN": 3.16, "HISS": 2.27, "r²SCAN": 0.65}, "distance_between_the_minima_u½Å": {"HSE06": 4.74, "DD-r²SCAN": 4.89, "HISS": 4.95, "r²SCAN": 4.81}, "longest_move_of_an_atom_Å": {"HSE06": 0.33, "DD-r²SCAN": 0.33, "HISS": 0.34, "r²SCAN": 0.34}, "part_of_each_relaxation_energy_from_ions_beyond_the_cell_eV": 0.33, "states": [{"charge": 2, "net_spin_μB": 0, "structure_in_HSE06": "One S lies 0.72 Å from a 2-fold site of O, with 1 S at 2.11 Å, 2 Si at 2.21 to 2.32 Å and 1 O at 2.83 Å. One S lies 0.72 Å from a 2-fold site of O, with 1 S at 2.11 Å, 2 Si at 2.21 to 2.32 Å and 1 O at 2.83 Å. Those two atoms are 2.11 Å apart.", "relaxation_energy_eV": {"HSE06": 1.81, "DD-r²SCAN": 2.08, "HISS": 2.06, "r²SCAN": 1.49}, "phonon_energy_meV": {"HSE06": 33, "DD-r²SCAN": 34, "HISS": 34, "r²SCAN": 31}, "Huang_Rhys_factor": {"HSE06": 47.0, "DD-r²SCAN": 54.0, "HISS": 53.0, "r²SCAN": 40.0}}, {"charge": 1, "net_spin_μB": 1, "structure_in_HSE06": "One S lies 0.61 Å from a 2-fold site of O, with 2 Si at 2.13 to 2.16 Å and 1 S at 2.72 Å. One S lies 0.61 Å from a 2-fold site of O, with 2 Si at 2.13 to 2.16 Å and 1 S at 2.72 Å. Those two atoms are 2.72 Å apart.", "relaxation_energy_eV": {"HSE06": 2.21, "DD-r²SCAN": 2.42, "HISS": 2.39, "r²SCAN": 2.16}, "phonon_energy_meV": {"HSE06": 23, "DD-r²SCAN": 24, "HISS": 23, "r²SCAN": 22}, "Huang_Rhys_factor": {"HSE06": 83.0, "DD-r²SCAN": 91.0, "HISS": 92.0, "r²SCAN": 84.0}}], "electron_capture": {"reaction": "S_O–S_O(+2) + e⁻ → S_O–S_O(+1)", "centre": "attractive", "energy_released_eV": {"HSE06": 6.22, "DD-r²SCAN": 7.42, "HISS": 6.71, "r²SCAN": 5.96}, "barrier_rests_on_an_extended_curve_in": "HSE06, DD-r²SCAN, HISS and r²SCAN", "barrier_on_the_curves_eV": {"HSE06": "over 2.5", "DD-r²SCAN": "over 2.5", "HISS": "over 2.5", "r²SCAN": "over 2.5"}, "Marcus's_barrier_eV": {"HSE06": 2.21, "DD-r²SCAN": "over 2.5", "HISS": 2.26, "r²SCAN": 2.35}, "emitted_light_eV": {"HSE06": 4.01, "DD-r²SCAN": 5.0, "HISS": 4.32, "r²SCAN": 3.8}, "its_width_at_0_K_eV": {"HSE06": 0.73, "DD-r²SCAN": 0.76, "HISS": 0.75, "r²SCAN": 0.73}, "absorbed_light_that_frees_the_carrier_eV": {"DD-r²SCAN": 9.51, "HISS": 8.76}, "doubts_on_the_cross_section": "The coupling along the line is very weak, as it is where symmetry forbids it, so other vibrations, or a band just past the edge, may carry the capture. An attractive centre often captures much faster through its hydrogen-like states.", "direct_multiphonon_cross_section_at_300_K_cm²": {"HSE06": "under 1e-24", "DD-r²SCAN": "under 1e-24", "HISS": "under 1e-24", "r²SCAN": "under 1e-24"}, "in_HSE06": {"coupling_eV_per_u½Å": 0.0, "coupling_taken_at": "S_O–S_O(+1)", "Sommerfeld_factor_at_300_K": 51.0}}, "hole_capture": {"reaction": "S_O–S_O(+1) + h⁺ → S_O–S_O(+2)", "centre": "repulsive", "energy_released_eV": {"HSE06": 1.6, "DD-r²SCAN": 3.16, "HISS": 2.27, "r²SCAN": 0.65}, "barrier_on_the_curves_eV": {"HSE06": 0.01, "HISS": 0.01}, "Marcus's_barrier_eV": {"HSE06": 0.02, "DD-r²SCAN": 0.09, "HISS": 0.0, "r²SCAN": 0.19}, "emitted_light_eV": {"DD-r²SCAN": 1.07, "HISS": 0.21}, "its_width_at_0_K_eV": {"DD-r²SCAN": 0.61}, "absorbed_light_that_frees_the_carrier_eV": {"HSE06": 3.81, "DD-r²SCAN": 5.58, "HISS": 4.66, "r²SCAN": 2.8}, "no_cross_section": "No usable electron–phonon coupling was obtained."}, "agreement_between_methods": {"the_level_lies": {"in the gap's lower half": "HSE06, DD-r²SCAN, HISS and r²SCAN"}, "the_lower_barrier_on_the_curves_is": {"the hole's": "HSE06, DD-r²SCAN, HISS and r²SCAN"}, "the_electron's_capture_is": {"inverted": "HSE06, DD-r²SCAN, HISS and r²SCAN"}, "the_hole's_capture_is": {"not inverted": "HSE06 and r²SCAN", "inverted": "DD-r²SCAN and HISS"}, "range_of_λ_among_the_hybrids_as_percent_of_its_mean": 11}, "atoms_in_HSE06": {"orbital_that_takes_the_carrier": "By Löwdin's projections at x = 0.5 and one k-point, which can make like atoms differ, it has 42% on S1 (mostly p) and 42% on S2 (mostly p), and 0% on the half of the atoms that is furthest from the defect.", "bonds_and_near_distances_that_change_most_Å_from_+2_to_+1": ["S1–S2 2.110 → 2.721", "Si4–S1 2.322 → 2.157", "Si3–S2 2.322 → 2.157", "Si2–S2 2.208 → 2.135", "Si1–S1 2.208 → 2.135", "Si4–O2 1.575 → 1.596"], "columns": "atom | place at x = 0, in Å from the defect's middle | move to x = 1, in Å | moments at x = 0 and 1, in μB | Bader charges likewise", "nearest_atoms": ["S1 | -0.21 -0.12 1.03 | -0.04 0.09 0.31 | 0.00 0.41 | -0.71 -1.08", "S2 | 0.21 0.12 -1.03 | -0.05 0.08 -0.31 | 0.00 0.41 | -0.71 -1.08", "Si1 | -2.21 -1.00 0.66 | 0.11 0.06 0.08 | 0.00 0.02 | 3.26 3.25", "Si2 | 1.97 1.41 -0.66 | -0.10 -0.07 -0.08 | 0.00 0.02 | 3.26 3.25", "Si3 | 0.61 -1.45 -2.69 | 0.02 0.10 -0.07 | 0.00 0.03 | 3.24 3.25", "Si4 | 0.95 -1.25 2.69 | -0.10 0.03 0.07 | 0.00 0.03 | 3.24 3.25", "O1 | 0.83 -0.07 3.74 | 0.08 -0.10 0.23 | 0.00 0.02 | -1.66 -1.67", "O2 | 2.35 -1.49 2.00 | -0.09 0.02 0.05 | 0.00 0.00 | -1.67 -1.67"]}, "curves_in_HSE06": {"columns": "x | Q in u½Å | the cell's energy in eV above its own minimum, of S_O–S_O(+2) | of S_O–S_O(+1). Brackets mark a point that the curve leaves out, as one charge's electrons are changing their state there or before it, and a dash one that wasn't obtained.", "points": ["-0.70 | -3.33 | 2.665 | (7.495)", "-0.56 | -2.65 | 1.454 | 5.807", "-0.40 | -1.90 | 0.640 | 4.330", "-0.26 | -1.21 | 0.230 | 3.269", "0.00 | 0.00 | 0.000 | 1.878", "0.25 | 1.18 | 0.147 | 0.972", "0.50 | 2.37 | 0.496 | 0.403", "0.75 | 3.55 | 0.956 | 0.095", "1.00 | 4.74 | 1.476 | 0.000", "1.30 | 6.16 | 2.149 | 0.124", "1.66 | 7.89 | 3.026 | 0.587", "2.04 | 9.65 | (4.036) | 1.396", "2.42 | 11.49 | (5.293) | 2.601"]}, "host_crystal": {"primitive_cell_Å": ["4.9192 0.0000 0.0000", "-2.4596 4.2602 0.0000", "0.0000 0.0000 5.4160"], "supercell_matrix": [[-2, 1, 0], [-2, -3, 0], [2, 1, 2]], "nearest_image_Å": 13, "means_over_directions_in_r²SCAN": {"optical_permittivity": 2.4, "static_permittivity": 4.5, "mean_longitudinal_optical_phonon_meV": 124}, "masses_of_one_band_and_valley_in_HSE06": {"electron": {"density_of_states": 0.49, "harmonic_mean": 0.49}, "hole": {"density_of_states": 4.2, "harmonic_mean": 3.0}}}, "notes_on_the_results": {"notes_with_values_in_HSE06_unless_they_name_another_method": ["At the other charge's structure S_O–S_O(+2) has a lower electronic state than the one whose values are given: by 0.24 eV in DD-r²SCAN (net spin 0 μB) and 0.14 eV in HISS (net spin 0 μB).", "A level that involves a strongly relaxed state can depend on the cell. "]}, "run_times": ["HSE06 relaxation and search for lower electronic states in our DFT code, 3 runs (144 atoms): 16 to 26 s each on one H100.", "HSE06 in our DFT code: both charges' relaxations, the points of both curves, and the searches for lower electronic states (144 atoms): 188 s on one H100.", "HSE06 relaxation of the perfect supercell, and band edges in the primitive cell, in our DFT code (144 atoms): 15 s on one H200.", "HSE06 electron–phonon couplings with the band edges in our DFT code (144 atoms): 116 s on one H100.", "DD-r²SCAN in our DFT code: both charges' relaxations, the points of both curves, and the searches for lower electronic states (144 atoms): 291 s on one H100.", "DD-r²SCAN relaxation of the perfect supercell, and band edges in the primitive cell, in our DFT code (144 atoms): 14 s on one H200.", "HISS in our DFT code: both charges' relaxations, the points of both curves, and the searches for lower electronic states (144 atoms): 228 s on one H100.", "HISS relaxation of the perfect supercell, and band edges in the primitive cell, in our DFT code (144 atoms): 24 s on one H200.", "r²SCAN in our DFT code: both charges' relaxations, the points of both curves, and the searches for lower electronic states (144 atoms): 736 s on 32 vCPUs (AMD EPYC 9755).", "r²SCAN relaxation of the perfect supercell, and band edges in the primitive cell, in our DFT code (144 atoms): 10 s on 32 vCPUs (AMD EPYC)."]}